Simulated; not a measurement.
{"formula": "Ca2MgAu4Si3", "space_group": "P-4m2", "property": "orbital make-up of the electronic states", "method": {"name": "r²SCAN, with Löwdin's projections of the states", "program": "our DFT code", "known_error": "In our tests on 61 crystals, our DFT code and VASP agreed within 0.05 eV on a centre and 1 point on a share nine times in ten, but another choice of orbitals often changes a share by 10 to 60% of itself, and typically moves a centre by 0.1 eV, or by 0.3 for an early metal's d and 0.7 for a metal's p."}, "notes": ["Our DFT code projects the states on free atoms' orbitals, made orthogonal by Löwdin's method, and our own script averages over energy, so counts and shares are approximate.", "A shell's centre is the mean energy of the middle 80% of its filled states, over all its element's atoms, and its marks are the means around their 10% and 90% points. Its count includes its share of the bonds, so a formally empty shell has one too.", "Energies are from the Fermi level, and states are counted down to −12 eV, or −17 for Si 3p. A shell may have gaps between its marks, so its centre is a mean and needn't be a level. Weight in a distant band can pull a mark far out, and the centre too.", "Densities of states are of both spins, and are converged to about 5%, except beside narrow peaks and in dips. Those at the Fermi level are averaged over about 0.1 eV, so beside a steep edge they take in its tail.", "The rest of the states lies in shells that aren't named, such as most elements' outer s, or in no orbital, as between the atoms. Most metals' empty p shells aren't projected on, so their neighbours' counts and shares take in part of that weight.", "The empty d shell of Ca is projected on for the shares, and not for the counts.", "The d shell of Ca is wide enough to take in part of the neighbours' states, so its weight at the Fermi level can be too high.", "These states are calculated without spin–orbit coupling, which would split Au 5d."], "structure": {"cell": {"a": 4.284, "c": 10.64}, "sites": [["Ca", "2g", 0, 0.5, 0.262], ["Mg", "1a", 0, 0, 0], ["Au", "1c", 0.5, 0.5, 0.5], ["Au", "1d", 0, 0, 0.5], ["Au", "2g", 0, 0.5, 0.8577], ["Si", "1b", 0.5, 0.5, 0], ["Si", "2g", 0, 0.5, 0.6314]], "relaxed_in": "r²SCAN", "starting_structure": "a calculated one from the Alexandria database"}, "values": {"filled_shells": {"Au 5d": {"electrons_per_atom": 9.6, "centre_eV": -5.53, "lower_mark_eV": -6.8, "upper_mark_eV": -3.9}, "Si 3p": {"electrons_per_atom": 3.5, "centre_eV": -3.4, "lower_mark_eV": -6.8, "upper_mark_eV": -0.6}}, "states_at_the_fermi_level_per_eV_per_atom": 0.39, "mean_states_per_eV_per_atom_in_ranges_from_the_fermi_level": {"−1.5 to 0 eV": 0.4, "−0.3 to 0 eV": 0.38, "0 to 0.3 eV": 0.37, "0 to 1.5 eV": 0.29}, "shares_at_the_fermi_level_percent": {"Si 3p": 37, "Ca 3d": 23, "Au 5d": 11, "the rest": 29}, "states_at_the_fermi_level_per_eV_per_atom_of_its_element": {"Ca 3d": 0.44, "Au 5d": 0.11, "Si 3p": 0.48}}, "ground_state": {"method": "r²SCAN", "program": "our DFT code", "energy_above_hull_meV_per_atom": 40, "magnetic_order": "none"}, "notes_on_the_results": {"notes": ["Within 1.5 eV of the Fermi level the density of states, per eV and atom and averaged over about 0.1 eV, is highest (0.44) at −0.55 eV. It stays above half of that from −2.78 to +1.43 eV, which reaches beyond those 1.5 eV. Within 1.5 eV of the Fermi level it is lowest (0.19) at the upper end of that range."]}, "run_times": {"this_property": ["Our DFT code, r²SCAN single point with density of states, 2 runs (10 atoms, 256 k-points, 1,575-point k-mesh for the density of states): 24 to 26 s each on 16 vCPUs (AMD EPYC).", "Of these, the runs added for the analysis of the shells (methods run: r²SCAN) used 6.9 vCPU-minutes.", "Of these, the runs added for the analysis of the Fermi level (methods run: r²SCAN) used 6.4 vCPU-minutes.", "A calculation may also rest on runs that weren't added for it."]}}